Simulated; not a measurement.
{"material": "amorphous Al₈₆Nb₉W₅ oxide", "family": "optical oxide films and glasses", "design": {"base": "Al", "second": "W", "second_percent": 5, "third": "Nb", "third_percent": 9, "fourth": null, "fourth_percent": 0}, "nominal_atomic_percent": {"Al": 32.27, "Nb": 3.38, "O": 62.48, "W": 1.88}, "method": "One cell of this glass, which learned potentials quenched from the melt and DFT then relaxed. One cell's values scatter about the glass's. Springs kept the hot anions from pairing. So fast a quench leaves more disorder than a real glass has, and the composition may really crystallise or unmix. VASP then calculated the cells in r²SCAN+rVV10 at one k-point, without spin. A cell counts as relaxed if no force is over 0.15 eV/Å. A learned potential proposes how the ions follow a strain or a field, and directions in which it slides are pinned. That can leave one cell's modulus a fifth too high. The moduli are Voigt's averages, an upper bound. Neighbours are counted within 1.32 times the cation's usual distance to its three nearest anions, and their means are over the cations. The mean bond length averages each kind of bond's median. The formation energy is from the elements' crystals and molecules, whose runs had their own cutoff and k-meshes, with no correction. The electrons' responses are plain r²SCAN's. The spectrum is of independent electrons on a finer mesh, with the empty bands raised by HSE06's shift. Tauc's line is fitted where α is 30,000 to 200,000 per cm, and no gap is given where it ends well below the cells' lowest transitions. The index is at 633 nm, from ε∞ in a finite field, with that spectrum's dispersion.", "check_against_measurements": {"summary": "Against measurements on dense films and bulk glasses of oxides and oxynitrides, this method's mean error, and its root-mean-square error in a change, were: density 1% low and 5% (45 cases); Young's modulus 18% low and 21% (29 cases); index 1% high and 3% (34 cases); dielectric constant κ 3% low and 37% (76 cases); Tauc gap 13% low and 23% (31 cases, and 1 with no value). Over amorphous materials of all sorts, they were 1% high and 2% for 50 bond lengths, and 1% high and 13% for 53 coordination numbers. No formation energy or thermal conductivity was compared.", "properties": {"density": {"bar": "met", "least_change_taken_as_resolved": "12%"}, "Young's modulus": {"bar": "missed, with an error in a change of 21% (23% among films), against a bar of 11% and 64% for predicting no change", "least_change_taken_as_resolved": "26%"}, "refractive index": {"bar": "missed, with an error in a change of 4.1% among films, against a bar of 3.5% and 19% for predicting no change", "least_change_taken_as_resolved": "7%"}, "dielectric constant κ": {"bar": "missed, with an error in a change of 37% (45% among films), against a bar of 15% and 90% for predicting no change", "least_change_taken_as_resolved": "57%"}, "Tauc gap": {"bar": "missed, with an error in a change of 23%, against a bar of 9% and 39% for predicting no change", "least_change_taken_as_resolved": "26%"}, "mean bond length": {"bar": "missed, with an error in a change of 2.7% among films, against a bar of 2% and 22% for predicting no change", "least_change_taken_as_resolved": "4%"}, "mean coordination number": {"bar": "missed, with an error in a change of 13% (15% among films), against a bar of 10% and 69% for predicting no change", "least_change_taken_as_resolved": "17%"}}}, "atoms_in_the_cell": {"Al": 33, "Nb": 3, "O": 63, "W": 2}, "density_g_per_cm3": 3.792, "youngs_modulus_gpa": 159.33, "mean_coordination": 4.789, "mean_bond_length_angstrom": 1.834, "formation_energy_ev_per_atom": -3.11, "static_dielectric_constant": 9.602, "refractive_index": 1.783, "tauc_gap_ev": 4.261, "bulk_modulus_gpa": 117.806, "shear_modulus_gpa": 62.503, "electronic_dielectric_constant": 3.096, "hse06_gap_between_levels_at_gamma_ev": 4.381, "failures": [], "structure_from_the_learned_potential": {"cubic_cell_side_angstrom": 10.397, "positions_angstrom": {"Al": [[1.763, 1.154, 7.69], [1.989, 4.175, 4.261], [2.061, 4.142, 8.769], [9.256, 3.714, 5.697], [5.414, 8.309, 10.041], [0.265, 6.413, 2.571], [7.052, 3.125, 3.727], [3.503, 8.996, 7.526], [5.932, 0.247, 4.35], [2.597, 8.889, 0.842], [4.237, 1.944, 7.885], [5.9, 7.534, 5.988], [7.745, 6.097, 3.688], [3.038, 1.131, 3.159], [1.018, 9.491, 3.083], [4.716, 5.711, 3.854], [8.046, 9.156, 6.18], [2.882, 6.564, 2.213], [8.872, 3.464, 8.647], [9.516, 1.013, 6.291], [10.169, 6.016, 5.583], [5.824, 5.428, 1.182], [7.564, 5.982, 7.538], [4.559, 3.277, 4.953], [5.456, 4.484, 7.807], [4.016, 3.318, 0.422], [0.558, 3.751, 0.515], [3.715, 6.36, 9.461], [7.342, 2.737, 0.619], [4.666, 0.828, 0.522], [0.748, 9.135, 6.092], [3.51, 8.762, 4.46], [1.04, 7.182, 8.103]], "Nb": [[10.264, 0.34, 0.04], [10.016, 1.888, 3.022], [7.182, 0.473, 8.921]], "O": [[4.131, 7.942, 8.733], [4.209, 8.296, 6.041], [5.813, 3.717, 0.684], [6.41, 9.215, 8.908], [1.233, 7.868, 2.308], [9.523, 9.601, 5.385], [8.026, 2.548, 2.3], [1.133, 0.905, 3.576], [7.2, 4.241, 8.129], [10.254, 6.78, 9.345], [0.496, 1.031, 8.887], [7.353, 5.749, 1.968], [9.783, 10.102, 2.29], [5.335, 6.553, 10.329], [0.579, 4.431, 5.416], [3.549, 4.894, 4.927], [9.009, 5.282, 6.706], [3.916, 1.885, 1.747], [4.226, 9.538, 0.344], [2.477, 2.74, 7.778], [2.525, 9.983, 2.228], [4.8, 3.242, 6.741], [0.83, 0.571, 6.376], [9.573, 6.393, 3.964], [3.866, 7.4, 3.445], [9.151, 1.986, 4.769], [1.75, 5.565, 3.123], [8.388, 0.073, 7.377], [9.165, 7.522, 1.321], [7.881, 8.049, 3.39], [5.61, 4.12, 3.746], [3.395, 0.376, 7.535], [6.601, 8.531, 1.055], [4.088, 1.94, 9.666], [7.731, 6.624, 9.255], [6.398, 1.106, 0.341], [2.307, 3.869, 0.225], [1.768, 8.964, 4.671], [0.606, 3.354, 3.122], [6.165, 6.56, 4.507], [5.759, 6.078, 7.129], [1.141, 9.43, 0.027], [8.6, 9.88, 0.027], [0.329, 7.354, 6.477], [8.098, 4.358, 4.457], [6.476, 9.393, 5.446], [7.016, 0.044, 2.918], [4.174, 4.573, 9.102], [0.108, 2.057, 1.01], [9.262, 2.627, 7.094], [3.038, 2.584, 4.252], [6.064, 1.945, 4.662], [1.747, 8.773, 7.667], [2.211, 5.92, 8.431], [2.847, 7.137, 0.522], [10.384, 5.285, 1.218], [7.642, 7.558, 6.651], [4.207, 10.375, 4.076], [8.373, 2.028, 9.637], [0.254, 3.89, 9.134], [8.462, 4.343, 10.362], [4.271, 5.403, 2.069], [5.947, 1.335, 7.954]], "W": [[8.962, 6.202, 0.086], [7.931, 9.152, 2.039]]}}, "structure_relaxed_by_dft": {"cubic_cell_side_angstrom": 10.367, "positions_angstrom": {"Al": [[1.761, 1.147, 7.659], [1.985, 4.177, 4.24], [2.059, 4.127, 8.752], [9.23, 3.715, 5.681], [5.371, 8.275, 10.03], [0.263, 6.465, 2.532], [7.053, 3.104, 3.727], [3.488, 8.969, 7.51], [5.912, 0.241, 4.318], [2.527, 8.836, 0.884], [4.224, 1.942, 7.867], [5.893, 7.513, 5.977], [7.751, 6.108, 3.659], [3.024, 1.144, 3.15], [1.002, 9.507, 3.097], [4.727, 5.699, 3.844], [8.038, 9.123, 6.127], [2.898, 6.522, 2.2], [8.856, 3.446, 8.634], [9.484, 1.017, 6.26], [10.153, 6.01, 5.566], [5.819, 5.396, 1.156], [7.55, 5.97, 7.531], [4.555, 3.272, 4.935], [5.447, 4.47, 7.787], [4.007, 3.291, 0.436], [0.559, 3.739, 0.532], [3.688, 6.33, 9.427], [7.321, 2.699, 0.611], [4.641, 0.8, 0.54], [0.74, 9.112, 6.074], [3.512, 8.722, 4.456], [1.004, 7.177, 8.119]], "Nb": [[10.235, 0.322, 0.038], [9.987, 1.892, 3.014], [7.163, 0.452, 8.884]], "O": [[4.101, 7.916, 8.717], [4.203, 8.266, 6.033], [5.807, 3.693, 0.66], [6.353, 9.184, 8.888], [1.286, 7.901, 2.285], [9.504, 9.579, 5.317], [8.001, 2.54, 2.288], [1.107, 0.924, 3.636], [7.189, 4.222, 8.116], [10.187, 6.749, 9.35], [0.499, 1.019, 8.86], [7.373, 5.769, 1.901], [9.758, 10.102, 2.276], [5.309, 6.516, 10.291], [0.583, 4.422, 5.397], [3.548, 4.89, 4.902], [8.978, 5.273, 6.677], [3.934, 1.895, 1.761], [4.188, 9.48, 0.396], [2.466, 2.731, 7.756], [2.441, 10.063, 2.169], [4.791, 3.234, 6.718], [0.82, 0.571, 6.354], [9.572, 6.405, 3.95], [3.873, 7.377, 3.423], [9.091, 2.0, 4.749], [1.732, 5.577, 3.11], [8.381, 0.052, 7.344], [9.213, 7.512, 1.373], [7.866, 8.037, 3.392], [5.621, 4.114, 3.736], [3.395, 0.374, 7.493], [6.576, 8.476, 1.057], [4.066, 1.907, 9.651], [7.693, 6.589, 9.259], [6.376, 1.071, 0.338], [2.304, 3.855, 0.242], [1.774, 8.936, 4.658], [0.624, 3.358, 3.079], [6.174, 6.545, 4.486], [5.75, 6.06, 7.109], [1.105, 9.352, 10.357], [8.564, 9.828, 0.025], [0.295, 7.353, 6.483], [8.099, 4.367, 4.413], [6.457, 9.365, 5.418], [6.998, 0.051, 2.893], [4.142, 4.546, 9.064], [0.118, 2.037, 1.007], [9.242, 2.622, 7.075], [3.028, 2.587, 4.238], [6.039, 1.936, 4.648], [1.732, 8.761, 7.65], [2.177, 5.904, 8.411], [2.826, 7.087, 0.519], [10.352, 5.275, 1.223], [7.627, 7.546, 6.651], [4.187, 10.329, 4.034], [8.364, 1.99, 9.612], [0.256, 3.871, 9.121], [8.44, 4.298, 10.355], [4.281, 5.367, 2.062], [5.936, 1.352, 7.942]], "W": [[8.896, 6.164, 0.148], [7.916, 9.125, 2.014]]}}, "run_times": ["melt and quench on the learned potential PET-MAD-S 1.6 (with VASP's single points, to correct its pressure), 6 runs (101 to 102 atoms): 5,245 to 10,788 s each on 4 vCPUs (AMD EPYC).", "r²SCAN+rVV10 relaxation in VASP, 6 runs (101 to 102 atoms): 240 to 647 s each on 16 vCPUs (AMD EPYC).", "r²SCAN response to a field in VASP, 4 runs (101 to 102 atoms): 1,058 to 2,208 s each on 16 vCPUs (AMD EPYC).", "r²SCAN+rVV10 force constants in VASP, 4 runs (101 to 102 atoms): 423 to 700 s each on 16 vCPUs (AMD EPYC, Intel Xeon).", "r²SCAN+rVV10 elastic constants in VASP, 6 runs (101 to 102 atoms): 622 to 1,693 s each on 16 vCPUs (AMD EPYC, Intel Xeon).", "HSE06 levels in VASP, 4 runs (101 to 102 atoms): 159 to 303 s each on 16 vCPUs (AMD EPYC, Intel Xeon).", "r²SCAN optical spectrum in VASP, 4 runs (101 to 102 atoms): 570 to 771 s each on 16 vCPUs (AMD EPYC)."]}